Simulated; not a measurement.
{"formula": "Rh6In2N", "space_group": "Fm-3m", "property": "orbital make-up of the electronic states", "method": {"name": "r²SCAN, with Löwdin's projections of the states", "program": "our DFT code", "known_error": "In our tests on 61 crystals, our DFT code and VASP agreed within 0.05 eV on a centre and 1 point on a share nine times in ten, but another choice of orbitals often changes a share by 10 to 60% of itself, and typically moves a centre by 0.1 eV, or by 0.3 for an early metal's d and 0.7 for a metal's p."}, "notes": ["Our DFT code projects the states on free atoms' orbitals, made orthogonal by Löwdin's method, and our own script averages over energy, so counts and shares are approximate.", "A shell's centre is the mean energy of the middle 80% of its filled states, over all its element's atoms, and its marks are the means around their 10% and 90% points. Its count includes its share of the bonds, so a formally empty shell has one too.", "What a shell has below the lowest energy that is counted, as in the 2s bands of N, O and F, is left out, so its count can be short.", "Energies are from the Fermi level, and states are counted down to −12 eV, or −17 for In 5s. A shell may have gaps between its marks, so its centre is a mean and needn't be a level. Weight in a distant band can pull a mark far out, and the centre too.", "Densities of states are of both spins, and are converged to about 5%, except beside narrow peaks and in dips. Those at the Fermi level are averaged over about 0.1 eV, so beside a steep edge they take in its tail.", "The rest of the states lies in shells that aren't named, such as most elements' outer s, or in no orbital, as between the atoms. Most metals' empty p shells aren't projected on, so their neighbours' counts and shares take in part of that weight.", "These states are calculated without spin–orbit coupling, which would split In 5p."], "structure": {"cell": {"a": 7.99}, "sites": [["Rh", "24e", 0.2543, 0, 0], ["In", "8c", 0.25, 0.25, 0.25], ["N", "4a", 0, 0, 0]], "relaxed_in": "r²SCAN", "starting_structure": "a calculated one from the Alexandria database"}, "values": {"filled_shells": {"Rh 4d": {"electrons_per_atom": 8.2, "centre_eV": -2.58, "lower_mark_eV": -5.2, "upper_mark_eV": -0.7}, "In 5s": {"electrons_per_atom": 1.1, "centre_eV": -6.59, "lower_mark_eV": -8.2, "upper_mark_eV": -1.8}, "In 5p": {"electrons_per_atom": 2.0, "centre_eV": -3.72, "lower_mark_eV": -6.1, "upper_mark_eV": -1.5}, "N 2p": {"electrons_per_atom": 3.9, "centre_eV": -7.23, "lower_mark_eV": -8.1, "upper_mark_eV": -2.9}}, "states_at_the_fermi_level_per_eV_per_atom": 0.72, "mean_states_per_eV_per_atom_in_ranges_from_the_fermi_level": {"−1.5 to 0 eV": 1.21, "−0.3 to 0 eV": 0.76, "0 to 0.3 eV": 0.77, "0 to 1.5 eV": 0.51}, "shares_at_the_fermi_level_percent": {"Rh 4d": 89, "In 5s": 3, "In 5p": 3, "N 2p": 2, "the rest": 4}, "states_at_the_fermi_level_per_eV_per_atom_of_its_element": {"Rh 4d": 0.97, "In 5s": 0.092, "In 5p": 0.087, "N 2p": 0.12}}, "ground_state": {"method": "r²SCAN", "program": "our DFT code", "energy_above_hull_meV_per_atom": 10, "magnetic_order": "none"}, "notes_on_the_results": {"notes": ["Within 1.5 eV of the Fermi level the density of states, per eV and atom and averaged over about 0.1 eV, is highest (2.26) at −1.15 eV. It stays above half of that from −1.48 to −0.83 eV. Within 1.5 eV of the Fermi level it is lowest (0.088) at +0.65 eV."]}, "run_times": {"this_property": ["Our DFT code, r²SCAN single point with density of states (9 atoms, 8×8×8 k-mesh, 14×14×14 k-mesh for the density of states): 26 s on 4 vCPUs (AMD EPYC)."]}}